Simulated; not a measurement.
{"series": "The step along [0001] between (10-10) terraces, on the (4-1-30) faces of hcp crystals", "what_changes": "the crystal", "about": "These values are gathered from the members' own records, and the series may have further members that aren't given here. A pair of members is compared in the methods that have both. The methods disagree on it if two put it in opposite orders, each by more than any stated margin, and it's otherwise too close to tell if one is within that margin. Signs are counted likewise. A percentage is null where the mean size is within the margin. Agreement between methods doesn't show that they're right.", "quantities": [{"quantity": "the step's energy, in meV/Å, with its lowest ending", "methods_and_checks": [{"for": ["Co"], "about": "Single points in VASP on PBEsol's structures, each stretched to the method's own bulk lattice, at 0 K and with no reconstruction. The slabs are about 18 Å thick, with 0.3 eV of smearing. The method missed our check against 13 measured step energies: r²SCAN+rVV10 was within 20% on Cu, Ag, Pt and Pb, but far off on TiN(111) and Nb(110). Its dipoles were 28% and 76% under two measured ones. For cobalt, r²SCAN+rVV10 may be unreliable. Unlike PBEsol, RPBE and the LDA, it puts the fcc crystal below the hcp one in our runs, and its energies of steps on fcc Co(100) are 53 to 71% above PBEsol's."}, {"for": ["Ru"], "about": "Single points in VASP on PBEsol's structures, each stretched to the method's own bulk lattice, at 0 K and with no reconstruction. The slabs are about 18 Å thick, with 0.3 eV of smearing. The method missed our check against 13 measured step energies: r²SCAN+rVV10 was within 20% on Cu, Ag, Pt and Pb, but far off on TiN(111) and Nb(110). Its dipoles were 28% and 76% under two measured ones."}], "members": [{"member": "Co", "r²SCAN+rVV10": 123.3, "PBEsol": 161.6, "RPBE": 121.2, "LDA": 180.8}, {"member": "Ru", "note": "Of the first ending: In r²SCAN+rVV10, spin lowers the thinner slab by 116 meV for each period of step, so that method's values, which are without spin, aren't of its lowest state. The other methods weren't tried with spin. Of the second ending: In r²SCAN+rVV10, spin lowers the thinner slab by 42 meV for each period of step, so that method's values, which are without spin, aren't of its lowest state. The other methods weren't tried with spin.", "r²SCAN+rVV10": 259.0, "PBEsol": 257.3, "RPBE": 211.7, "LDA": 269.5}], "agreement": {"margin": 3.0, "all methods": {"on_each_member's_sign": {"agree": 2, "disagree": 0}, "on_each_pair's_order": {"agree": 1, "disagree": 0}}, "PBEsol against r²SCAN+rVV10": {"on_each_member's_sign": {"agree": 2, "disagree": 0}, "on_each_pair's_order": {"agree": 1, "disagree": 0}, "mean_difference": 18.3, "mean_absolute_difference_as_percent_of_the_mean_size": 10.5, "mean_absolute_difference_in_changes_between_members_as_percent_of_their_mean_size": 29.5}, "RPBE against r²SCAN+rVV10": {"on_each_member's_sign": {"agree": 2, "disagree": 0}, "on_each_pair's_order": {"agree": 1, "disagree": 0}, "mean_difference": -24.7, "mean_absolute_difference_as_percent_of_the_mean_size": 12.9, "mean_absolute_difference_in_changes_between_members_as_percent_of_their_mean_size": 33.3}, "LDA against r²SCAN+rVV10": {"on_each_member's_sign": {"agree": 2, "disagree": 0}, "on_each_pair's_order": {"agree": 1, "disagree": 0}, "mean_difference": 34.0, "mean_absolute_difference_as_percent_of_the_mean_size": 17.8, "mean_absolute_difference_in_changes_between_members_as_percent_of_their_mean_size": 34.6}}}, {"quantity": "the step's dipole, in debye for each period, with its lowest ending", "methods_and_checks": [{"for": ["Co"], "about": "Single points in VASP on PBEsol's structures, each stretched to the method's own bulk lattice, at 0 K and with no reconstruction. The slabs are about 18 Å thick, with 0.3 eV of smearing. The method missed our check against 13 measured step energies: r²SCAN+rVV10 was within 20% on Cu, Ag, Pt and Pb, but far off on TiN(111) and Nb(110). Its dipoles were 28% and 76% under two measured ones. For cobalt, r²SCAN+rVV10 may be unreliable. Unlike PBEsol, RPBE and the LDA, it puts the fcc crystal below the hcp one in our runs, and its energies of steps on fcc Co(100) are 53 to 71% above PBEsol's."}, {"for": ["Ru"], "about": "Single points in VASP on PBEsol's structures, each stretched to the method's own bulk lattice, at 0 K and with no reconstruction. The slabs are about 18 Å thick, with 0.3 eV of smearing. The method missed our check against 13 measured step energies: r²SCAN+rVV10 was within 20% on Cu, Ag, Pt and Pb, but far off on TiN(111) and Nb(110). Its dipoles were 28% and 76% under two measured ones."}], "members": [{"member": "Co", "r²SCAN+rVV10": 0.149, "PBEsol": 0.196, "RPBE": 0.171, "LDA": 0.185}, {"member": "Ru", "note": "Of the first ending: In r²SCAN+rVV10, spin lowers the thinner slab by 116 meV for each period of step, so that method's values, which are without spin, aren't of its lowest state. The other methods weren't tried with spin. Of the second ending: In r²SCAN+rVV10, spin lowers the thinner slab by 42 meV for each period of step, so that method's values, which are without spin, aren't of its lowest state. The other methods weren't tried with spin.", "r²SCAN+rVV10": 0.416, "PBEsol": 0.227, "RPBE": 0.39, "LDA": 0.222}], "agreement": {"margin": 0.02, "all methods": {"on_each_member's_sign": {"agree": 2, "disagree": 0}, "on_each_pair's_order": {"agree": 1, "disagree": 0}}, "PBEsol against r²SCAN+rVV10": {"on_each_member's_sign": {"agree": 2, "disagree": 0}, "on_each_pair's_order": {"agree": 1, "disagree": 0}, "mean_difference": -0.071, "mean_absolute_difference_as_percent_of_the_mean_size": 41.8, "mean_absolute_difference_in_changes_between_members_as_percent_of_their_mean_size": 88.4}, "RPBE against r²SCAN+rVV10": {"on_each_member's_sign": {"agree": 2, "disagree": 0}, "on_each_pair's_order": {"agree": 1, "disagree": 0}, "mean_difference": -0.002, "mean_absolute_difference_as_percent_of_the_mean_size": 8.5, "mean_absolute_difference_in_changes_between_members_as_percent_of_their_mean_size": 18.0}, "LDA against r²SCAN+rVV10": {"on_each_member's_sign": {"agree": 2, "disagree": 0}, "on_each_pair's_order": {"agree": 1, "disagree": 0}, "mean_difference": -0.079, "mean_absolute_difference_as_percent_of_the_mean_size": 40.7, "mean_absolute_difference_in_changes_between_members_as_percent_of_their_mean_size": 86.1}}}]}